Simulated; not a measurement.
{"formula": "Fe4Ga", "space_group": "I4/m", "property": "barrier to an atom's migration", "of": {"atom": "Fe", "mechanism": "vacancy", "path": "the easiest"}, "method": {"name": "r²SCAN in a supercell, on paths from nudged elastic bands in the learned potential PET-OMat", "program": "The DFT code, with UPET 0.3.1 and ASE 3.30 for the paths", "known_error": "For vacancies in eight pure metals in our tests, plain r²SCAN missed measured barriers by 0.12 eV on average."}, "notes": ["The barrier is the least energy, above the lowest form of one isolated vacancy, at which the hops that were found join into an endless path. The energy to make the vacancy, its binding to other defects, and zero-point motion are left out.", "The supercell has 80 atoms and repeats every 11.1 Å, with the crystal's lattice held. The vacancy is neutral, since the crystal is a metal.", "The potential's own figures and the size corrections come from structures that the learned potential PET-OMat relaxed and DFT didn't. The potential was trained on PBE.", "Only hops between Fe's own sites were tried, though in an alloy a path through another element's may be lower.", "Each energy has its own size correction, for the strain between the defect and its periodic copies, which the potential finds in a cell of 320 atoms.", "For such a defect a potential can be much farther from DFT than for a simple ion in a salt. PET-OMat takes no spins as input, and learned mostly from parallel ones.", "The search follows a limited number of forms and hops, and can miss a lower path.", "Fixed settings of the search for hops, unless a run says otherwise: BFGS relaxes the defect's forms to 0.015 eV/Å or for 150 steps, whichever comes first. Each hop is first relaxed halfway along, in up to 5 of the roomiest ways past the atoms in between. Only hops that may bear on a barrier, and a few more, get a band, by one of those ways. Another way gets one only if its middle lies below that band's top, so a lower way can be missed. A band starts with 5 to 9 images between its ends, and has springs of 1 eV/Å² and the improved tangent. FIRE moves it to 0.3 eV/Å or for 25 steps, and then, with its top image climbing and looser limits for the others, to 0.04 eV/Å or for 80 steps. A band that passes a resting place is split there. A top image that hasn't settled is then moved on its own, by BFGS. A hop is given up if its ends relax to other places, if over 0.12 eV/Å is left on its top image, or if an atom jumps over 2.2 Å between images. In a larger cell BFGS relaxes each form and saddle to 0.01 eV/Å or for 110 steps, with a saddle kept from moving along its unstable mode, or along its band if none is found. It counts as lost there if its fastest atom's distance to one of its 4 nearest neighbours changes by over 0.3 Å. Any band still running 120 minutes into the search is stopped, and so is any relaxation at 180 minutes.", "Fixed settings of the denser bands in PET-OMat: up to 12 hops that still have no saddle, and may decide the easiest path or the barrier that was asked for, get such bands from two starts, and keep the lower. Those have 7 to 35 images between their ends, whatever number the run has set, and springs of 5 eV/Å². FIRE moves them whole for up to 250 steps, and only then do their top images climb, by BFGS. They are given up 220 minutes into the search, and in this potential the search's other two limits on time are 180 minutes longer than usual.", "Fixed settings of DFT's correction of a hop: it takes up to 10 quasi-Newton steps, which start from the potential's force constants and move no atom over 0.2 Å. They end once the next is predicted to change the energy by under 0.02 eV, or 0.06 after the last that is allowed, and that change is added. A saddle whose first forces reach 0.15 eV/Å (rms) is also tested by a step off it, if any step is left.", "The remaining notes are on the crystal's structure and ground state.", "r²SCAN puts the magnetic metals Cr, Fe and Co too low in energy beside many of their compounds, so one that has been made can seem unstable, most of all where that element is among its competing phases.", "r²SCAN can give a metal moments that are too large, or that the real one lacks, and can choose the wrong order."], "caution": "The crystal's structure or ground state is in some doubt; see the notes after the results.", "structure": {"cell": {"a": 5.58, "c": 3.917}, "sites": [["Fe", "8h", 0.2018, 0.4008, 0], ["Ga", "2a", 0, 0, 0]], "relaxed_in": "r²SCAN", "starting_structure": "a calculated one from the Alexandria database"}, "values": {"barrier_eV": 0.39, "path_crosses_the_crystal": "in the ab plane", "hops_calculated_in_DFT": [{"between": "two Fe sites", "length_Å": 2.51, "direction": "along ⟨120⟩", "saddle_above_the_lowest_form_eV": 0.35}, {"between": "two Fe sites", "length_Å": 2.48, "direction": "along ⟨120⟩", "saddle_above_the_lowest_form_eV": 0.39}], "neighbours_of_the_moving_atom": {"at_the_limiting_saddle": "5 Fe at 2.42 to 2.69 Å and 3 Ga at 2.45 to 2.59 Å", "nearest_other_atom_there": "Fe at 3.34 Å", "nearest_Fe_there_had_they_not_moved": "2.30 to 2.84 Å", "nearest_Fe_when_it_is_on_its_lattice_site": "9 at 2.48 to 2.64 Å"}, "size_correction_in_the_barrier_eV": 0.01, "by_the_learned_potential_alone": {"barrier_eV": 0.45, "energies_along_the_limiting_hop_without_size_correction_eV": [0.0, 0.13, 0.34, 0.44, 0.36, 0.14, 0.0], "limiting_hop_bows_by_Å": 0.0}}, "ground_state": {"method": "r²SCAN", "program": "dft", "energy_above_hull_meV_per_atom": 69, "magnetic_order": "ferromagnetic"}, "notes_on_the_results": {"notes": ["The supercell's net moment is 164.0 μB with the vacancy at rest, and 164.2 at the saddle, where the moving Fe has 2.8. Each was started from one pattern of spins, and other states of the spins or orbitals, which weren't searched, could shift the barrier.", "On the potential's vacancy and saddle, r²SCAN found forces of 0.06 eV/Å (rms). Relaxing them in r²SCAN moved atoms by up to 0.05 Å. That took 1 step for the vacancy and 1 step for the saddle.", "Of 6 candidate hops, the potential has a finished band for 4. With no correction for the cell's size, it has the limiting hop's top at 0.44 eV. The lowest hops that this calculation left to the potential are one of 2.64 Å, with its top at 0.96 eV; another of 2.64 Å, at 1.18 eV. Those with no finished band include one of 3.54 Å in the ab plane, whose roughly relaxed middle lies at 3.60 eV.", "Joining hops into one network in all three directions takes 0.82 eV, by a calculation that rests partly on structures which only the potential relaxed.", "In the supercell the potential has 0.44 eV for the saddle that limits its own easiest path, and on the same structures, with no atom moved, a second potential, MACE-MPA-0, has 0.63 eV.", "The remaining notes are on the crystal's structure and ground state.", "Learned potentials relaxed some other structures of this formula and put them higher, and DFT didn't calculate them, so one may still be lower."]}, "run_times": {"this_property": ["The learned potential PET-OMat, relaxations and nudged elastic bands for a vacancy's hops, then single points of the smaller cell in MACE-MPA-0 (79 atoms, at least 4 paths, minima and saddles relaxed again with 319 atoms): 89 s on 16 vCPUs (Intel Xeon).", "The learned potential PET-OMat, finite-difference Hessian to precondition DFT's steps, 3 runs (79 atoms): 63 to 65 s each on 4 vCPUs (AMD EPYC), summing to 3.2 min.", "r²SCAN single point, 6 runs (79 atoms, 4×4×4 k-mesh, spin-polarised): 2.3 to 5.8 min each on 16 vCPUs (AMD EPYC), summing to 27 min.", "Together these used 7.8 vCPU-hours."]}}